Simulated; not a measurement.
{"formula": "Y2Ge2O7", "space_group": "Fd-3m", "property": "point defect", "of": {"defect": "Cl on O's site", "site": ["O", "48f", 0.4236, 0.125, 0.125]}, "method": {"name": "HSE06 supercell at one k-point, with the atoms held where r²SCAN left them after a search in PBEsol, and corrected for its size", "program": "VASP 6.6.1, with our DFT code for the band gap and the permittivities, and pydefect 0.10.1 for the correction", "known_error": "Twenty donors' levels were 0.13 eV from measured ones on average, but the eight deeper than 0.1 eV were 0.3 off and the worst 1.2."}, "notes": ["Only the nearest neighbours are listed, so longer bonds may be left out.", "The remaining notes are on the crystal's structure and ground state.", "The gap in r²SCAN is typically 20 to 30% too narrow, by our tests."], "caution": "Some of these results are doubtful; see the notes after them.", "values": {"host_band_gap_eV": 5.19, "stable_charges": [1, -1], "further_charges_may_be_stable": true, "transition_levels": [{"charges": "+1/-1", "above_valence_band_eV": 5.09, "below_conduction_band_eV": 0.1}]}, "structure": {"origin_choice": 2, "cell": {"a": 9.915}, "sites": [["Y", "16c", 0, 0, 0], ["Ge", "16d", 0.5, 0.5, 0.5], ["O", "8a", 0.125, 0.125, 0.125], ["O", "48f", 0.4236, 0.125, 0.125]], "relaxed_in": "r²SCAN", "starting_structure": "a calculated one from the Materials Project"}, "ground_state": {"method": "r²SCAN", "program": "our DFT code", "energy_above_hull_meV_per_atom": 0, "magnetic_order": "none"}, "notes_on_the_results": {"notes": ["Charges from +1 to −1 were calculated, in a supercell of 88 atoms whose images lie 9.9 Å apart. There, at one mean-value k-point, away from Γ, VASP relaxed eleven defect structures with PBEsol, and then, with r²SCAN, the best at each charge that the defect held. A relaxation stops, often at its first step in the second functional, once it is predicted to gain under 4 meV more in the first or 8 meV in the second, and that gain is counted. One that runs out of steps may have up to 50 meV left. The size correction (after Kumagai and Oba) uses a static permittivity of 16.7. Of two sites it is on the one that is lowest at a charge of +1, by 2.61 eV in PBEsol. Its other charges were started only there, and on another site its levels may differ.", "VASP then ran HSE06 on three of the defect's structures and on the perfect cell, with the atoms held. Those are the states that were stable in r²SCAN or might become so, and the hybrid hasn't tested any other charge. The valence-band top is the perfect cell's highest level, moved by r²SCAN's step from its k-point to the true top, and the gap of 5.2 eV is HSE06's by our DFT code.", "As the Fermi level rises through the gap, the defect's charge goes from +1 to −1. (+1/−1) lies 5.09 eV above the valence-band top and 0.10 eV below the conduction-band bottom. It takes more than one electron at once, but there the charge 0 lies 0.08 eV higher by a hydrogen-like estimate, so near that a negative U isn't shown.", "Counting from the valence-band top, the study from r²SCAN's energies, in the same gap, has (+1/0) at 5.09 eV; (0/−1) at 5.15 eV. That study's energy at a charge of 0 isn't plain r²SCAN's, whose self-interaction tends to spread a carrier. The trapped electron's energy is taken from its orbital, as calculated in the same structure without that carrier. Not all of that study's levels are settled.", "At a charge of +1, it has 2 Ge at 2.22 Å, 4 O at 2.63 Å and 2 Y at 2.67 Å, where O had 2 Ge at 1.91 Å, 2 Y at 2.46 Å and 4 O at 2.57 Å. At a charge of −1, it has 2 Ge at 2.19 to 2.33 Å and 2 Y at 2.68 Å, where O had 2 Ge at 1.91 Å and 2 Y at 2.46 Å.", "At a charge of −1 the extra electrons spread widely from each of the search's usual starting structures that settled in PBEsol, whose conduction band lies too low. So three distorted starting structures were relaxed again at a k-point where that band lies 0.86 eV higher. The lowest structure that kept those electrons localised was relaxed in r²SCAN at the usual k-point, and kept them there too.", "A charge of 0 came out stable in r²SCAN, and here its energy is only an estimate, so the level that skips it may be false.", "The level (+1/−1) lies so near the conduction-band bottom that the charge −1 may not be stable. HSE06 often makes so wide a gap too narrow, by a few tenths of an eV or, in the widest, by over 2 eV, so levels may lie further from one edge or both than is given, and one just inside the true gap may be missed."]}, "run_times": {"this_property": ["Our DFT code, r²SCAN single point (22 atoms, 4×4×4 k-mesh): 6 s on 4 vCPUs (Intel Xeon 6975P-C).", "Our DFT code, HSE06 single point with band energies, 2 runs (22 atoms, 3×3×3 k-mesh, bands at 1 k-point): 18 to 24 s each on 16 vCPUs (AMD EPYC).", "Our DFT code, r²SCAN single point with band energies (22 atoms, 4×4×4 k-mesh, bands at 4 k-points): 7 s on 4 vCPUs (Intel Xeon 6975P-C).", "Our DFT code, r²SCAN DFPT Γ-point phonons, permittivity and Born charges with their ground state (22 atoms, 4×4×4 k-mesh, further k-points of its own for the field's response): 7.3 min on 4 vCPUs (AMD EPYC 7R43).", "pydefect, finite-size charge corrections, 16 runs: 2 to 5 s each on 4 vCPUs, summing to 46 s.", "Its runs, timed or not, include those on the perfect crystal, and the semilocal search for the defect's structures."]}}